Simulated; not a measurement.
{"formula": "Hf4FeIr3", "space_group": "I4/mmm", "property": "vacancy", "of": {"defect": "Ir vacancy", "site": ["Ir", "4e", 0, 0, 0.247], "charge": 0}, "method": {"name": "r²SCAN supercell, relaxed in a fixed cell", "program": "dft", "known_error": "In 25 pure metals the vacancy's energy was 0.3 eV from the measured one on average and up to 1.1 eV off; no alloy or metallic compound was checked, and of magnetic compounds only two oxides, whose O vacancies were 0.3 and 0.9 eV too high."}, "notes": ["It is in a ferromagnetic supercell of 48 atoms that repeats every 9.7 Å.", "In the compound the chemical potential of Ir is at most its element's, and wherever it is lower, the vacancy costs less by as much.", "An element's sites are numbered in the order in which the structure lists them.", "The values leave out spin–orbit coupling.", "The remaining notes are on the crystal's structure and ground state.", "r²SCAN puts the magnetic metals Cr, Fe and Co too low in energy beside many of their compounds, so one that has been made can seem unstable, most of all where that element is among its competing phases.", "r²SCAN can give a metal moments that are too large, or that the real one lacks, and can choose the wrong order."], "caution": "The crystal's structure or ground state is in some doubt; see the notes after the results.", "values": {"formation_energy_with_its_atom_put_in_its_element_eV": 1.66, "the_same_with_no_atom_moved_eV": 1.8, "element_as": "fcc Ir (space group Fm-3m)", "change_of_net_moment_muB": -0.9}, "structure": {"cell": {"a": 4.623, "c": 12.8}, "sites": [["Hf", "8g", 0, 0.5, 0.1237], ["Fe", "2a", 0, 0, 0], ["Ir", "2b", 0, 0, 0.5], ["Ir", "4e", 0, 0, 0.247]], "relaxed_in": "r²SCAN", "starting_structure": "a calculated one from the Alexandria database"}, "ground_state": {"method": "r²SCAN", "program": "dft", "energy_above_hull_meV_per_atom": 46, "magnetic_order": "ferromagnetic", "kind_of_order_is_decided_in_this_method": false}, "notes_on_the_results": {"notes": ["Of the sites that DFT relaxed, the cheapest is Ir2.", "Relaxing moves the nearest atoms: 8 Hf by 0.05 Å inwards; 1 Fe by 0.01 Å inwards; 5 Ir by 0.01 Å inwards on average.", "A learned potential (PET-OMat) gave DFT its first guesses, and found no other low minimum by pushing the atoms around this vacancy. Also relaxed: Ir1, 1.17 eV higher (its largest move is Hf's 0.08 Å). That comparison is only on the relaxation's coarser k-points.", "The remaining notes are on the crystal's structure and ground state.", "The magnetic order is undecided, since the lowest states are too close to rank with confidence."]}, "run_times": {"this_property": ["The learned potential PET-OMat, relaxations of a supercell with a vacancy (47 atoms, 2 defect positions): 26 s on 16 vCPUs (AMD EPYC).", "r²SCAN relaxation in a fixed cell, 3 runs (3×3×3 k-mesh, spin-polarised): from 2.2 min (47 atoms, 5 steps) to 2.7 min (48 atoms, 4 steps) on 16 vCPUs (AMD EPYC), summing to 7.5 min.", "r²SCAN single point, 3 runs (spin-polarised): from 79 s to 3.4 min (both of those: 47 atoms, 3×3×3 k-mesh) on 16 vCPUs, summing to 6.2 min.", "r²SCAN single point (8 atoms, 162 k-points, spin-polarised): 29 s on 4 vCPUs (AMD EPYC).", "r²SCAN single point (47 atoms, 180 k-points, spin-polarised): 14 min on 32 vCPUs (Intel Xeon).", "Together these used 11 vCPU-hours.", "Its runs, timed or not, include those on the perfect crystal, but not any shared ones behind its element's energy."]}}